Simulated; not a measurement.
{"formula": "BaPdSn3", "space_group": "I4mm", "property": "phonon-limited electrical resistivity", "method": {"name": "Harmonic phonons and their coupling to the electrons by linear response in PBEsol, with spin–orbit coupling, and then the Boltzmann equation, whose result our own script scales to the converged plasma energy", "program": "dft", "known_error": "In our tests on 16 heavy metals it gave 0.6 to 1.3 times the measured resistivities, and typically 0.85 times."}, "notes": ["The mesh of phonons stands for a supercell 11 Å wide. The electrons' smearing of 0.4 eV, with which the phonons were calculated, can hide a weak charge-density wave. For the sums over the Fermi surface, the phonons and their coupling were interpolated onto a much denser mesh.", "The resistivity that is given without an axis is the inverse of the conductivity's mean over directions, the mean free path is a mean too, and the plasma energy a root mean square.", "In our tests on 19 superconductors, which were without spin–orbit coupling, λ in PBEsol missed the value inferred from experiment by a factor of 1.4 on average.", "It's in PBEsol since the DFT code's linear response in r²SCAN doesn't take spin–orbit coupling."], "caution": "Some of these results are doubtful; see the notes after them.", "values": {"resistivity_300K_microohm_cm": 20, "resistivity_by_axis_300K_microohm_cm": {"a": 18, "c": 27}, "resistivity_rise_300K_percent_per_K": 0.35, "resistivity_77K_microohm_cm": 4.1, "resistivity_of_8nm_wire_along_best_of_three_axes_300K_microohm_cm": 39, "current_weighted_mean_free_path_300K_nm": 11, "drude_lifetime_300K_fs": 13, "electronic_thermal_conductivity_by_wiedemann_franz_300K_W_per_m_K": 37, "plasma_energy_eV": 4.4, "plasma_energy_by_axis_eV": {"a": 4.7, "c": 3.7}, "root_mean_square_fermi_speed_1e6_m_per_s": 0.75, "states_of_both_spins_at_fermi_level_per_eV_per_atom": 0.35, "electron_phonon_coupling_lambda": 0.33, "transport_electron_phonon_coupling": 0.33, "phonon_energy_below_which_half_of_the_transport_coupling_lies_meV": 10, "phonon_energy_below_which_half_of_the_resistivity_at_77K_lies_meV": 9.4}, "structure": {"cell": {"a": 4.934, "c": 11.219}, "sites": [["Ba", "2a", 0, 0, 0], ["Pd", "2a", 0, 0, 0.3501], ["Sn", "2a", 0, 0, 0.588], ["Sn", "4b", 0, 0.5, 0.2504]], "relaxed_in": "r²SCAN", "starting_structure": "a calculated one from the Materials Project"}, "ground_state": {"method": "r²SCAN", "program": "dft", "energy_above_hull_meV_per_atom": 0, "magnetic_order": "none"}, "notes_on_the_results": {"notes": ["The values aren't for the structure given, but for the one to which it relaxes again in PBEsol without spin–orbit coupling, where its volume is 3.1% smaller.", "In μΩ cm, the resistivity is 1207 times the transport coupling, λ_tr, over the square of the plasma energy in eV, times 0.98 for how fully 300 K excites the phonons, and times 1.00 for the rest: the current favours the states that scatter least, and the bands change within kT of the Fermi level. The rise with temperature and the value at 77 K are by Ziman's formula, which at 77 K lay 10 to 80% above the full Boltzmann equation in our tests.", "The wire is a square one along a, the best of three directions at right angles, whose walls scatter every electron diffusely. Wires in other directions may differ: in our two tests on cubic metals, they gave up to 7% more in NiAl, and about twice as much in ReO₃.", "The mean free path isn't scaled to the converged plasma energy, and its convergence with the mesh for the Fermi surface wasn't checked. With an eighth of the points on the mesh for the Fermi surface, the resistivity comes out within 1%, and the wire's differs by 6%. The full mesh's density of states is within 3% of the converged one. The phonons' own mesh wasn't refined. The phonons were calculated directly at none of the wavevectors that would double the primitive cell, so an instability there could be missed."]}, "run_times": {"this_property": ["PBEsol single point, 2 runs (5 atoms): 5 s (75 k-points) and 10 s (600 k-points) on 4 vCPUs (AMD EPYC).", "PBEsol relaxation, 2 runs (5 atoms): 13 s (288 k-points, 5 steps) and 14 s (600 k-points, 4 steps) on 4 vCPUs (AMD EPYC).", "PBEsol+SOC DFPT electron–phonon coupling with its ground state, Boltzmann resistivity and Eliashberg equations (5 atoms, 243 k-points, 9-point q-mesh, 4,608-point fine k- and q-mesh): 37 min on 60 vCPUs (AMD EPYC).", "Together these used 37 vCPU-hours."]}}